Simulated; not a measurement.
{"formula": "W3MoSe4S4", "space_group": "P-6m2", "property": "relaxed structure and formation energy", "method": {"name": "r²SCAN+rVV10", "program": "our DFT code", "known_error": "On layered crystals in our tests, it missed measured formation enthalpies by 0.08 eV per atom and volumes by 1.9% on average. Its competing phases and elements may have used any of our builds. Put on one zero, their energies agreed within 0.13 meV per atom in nine of ten, but about one magnetic run in fifty ended in another state."}, "notes": ["A learned potential took the relaxation's first steps, and DFT finished it. No distortion of lower symmetry was looked for, except any that an order of spins or orbitals brings, so the crystal may be unstable against one.", "The values with spin–orbit coupling rest on a further run, with no atom moved. All the others leave it out. In our tests on six compounds, our DFT code and VASP differed by 0.01 eV per atom on average in the coupling's effect on the formation energy.", "The hull is built from a list of measured and predicted phases of these elements, in the same method. Most of those were relaxed by a learned potential and then loosely by DFT, which in a few left the potential's cell as it was.", "In our tests the cohesive energies of 22 transition metals missed by 0.4 eV per atom on average, and a compound carries its elements' errors in proportion.", "A label such as W1 counts that element's sites, in the structure's order.", "The formation energy is relative to bcc W, bcc Mo, trigonal Se and orthorhombic S₈.", "With spin–orbit coupling a gap in r²SCAN+rVV10 is usually too narrow, so it needn't be nearer the real one than the gap without."], "caution": "Some of these results are doubtful; see the notes after them.", "values": {"formation_energy_eV_per_atom": -0.772, "energy_above_hull_meV_per_atom": 29, "cohesive_energy_eV_per_atom": 5.3, "band_gap_eV": 0.55, "gap_is_direct": false, "least_direct_gap_eV": 0.67, "density_g_per_cm3": 7.82, "volume_Å3_per_atom": 19.33, "magnetic_order": "none", "formation_energy_with_spin_orbit_eV_per_atom": -0.753, "band_gap_with_spin_orbit_eV": 0.43, "least_direct_gap_with_spin_orbit_eV": 0.43, "dimensions_of_bonding": 2, "is_polar": false, "nearest_neighbours_Å": {"Mo–S": 2.42, "W–S": 2.42, "W–Se": 2.52}, "neighbours": {"W1": "6 S at 2.42 Å and 6 W at 3.23 Å [WS₆ trigonal prism]", "W2": "6 Se at 2.52 Å and 6 W at 3.23 Å [WSe₆ trigonal prism]", "Mo": "6 S at 2.42 Å and 6 Mo at 3.23 Å [MoS₆ trigonal prism]", "Se1 and Se2": "3 W at 2.52 Å", "S1": "3 W at 2.42 Å", "S2": "3 Mo at 2.42 Å"}, "lowest_mixture_of_other_formulas": [{"formula": "WS2", "space_group": "P6_3/mmc", "share_of_atoms": 0.5, "formation_energy_eV_per_atom": -0.916, "structure_is_from": "the Materials Project"}, {"formula": "WMoSe4", "space_group": "P-6m2", "share_of_atoms": 0.5, "formation_energy_eV_per_atom": -0.685, "structure_is_from": "the Materials Project"}], "energy_above_that_mixture_meV_per_atom": 29}, "structure": {"cell": {"a": 3.234, "c": 25.606}, "sites": [["W", "1a", 0, 0, 0], ["W", "2h", "1/3", "2/3", 0.2504], ["Mo", "1b", 0, 0, 0.5], ["Se", "2g", 0, 0, 0.1844], ["Se", "2g", 0, 0, 0.3164], ["S", "2h", "1/3", "2/3", 0.0602], ["S", "2h", "1/3", "2/3", 0.44]], "relaxed_in": "r²SCAN+rVV10", "before_relaxation": {"source": "a calculated one from the Alexandria database", "space_group": "P3m1", "cell": {"a": 3.255, "c": 30.237}, "sites": [["W", "1a", 0, 0, 0], ["W", "1a", 0, 0, 0.4765], ["W", "1b", "1/3", "2/3", 0.7189], ["Mo", "1b", "1/3", "2/3", 0.2381], ["Se", "1b", "1/3", "2/3", 0.0565], ["Se", "1b", "1/3", "2/3", 0.42], ["Se", "1b", "1/3", "2/3", 0.533], ["Se", "1b", "1/3", "2/3", 0.9435], ["S", "1a", 0, 0, 0.187], ["S", "1a", 0, 0, 0.2891], ["S", "1a", 0, 0, 0.6676], ["S", "1a", 0, 0, 0.7702]]}}, "notes_on_the_results": {"notes": ["With a gap as narrow as this crystal's, r²SCAN+rVV10 can put the wrong valley lowest, as it does in Ge.", "The crystal's relaxation moved far from the starting structure.", "The crystal's relaxation began in space group P3m1 with 12 atoms in the primitive cell, and ended within 0.03 Å of the higher symmetry of space group P-6m2.", "Through its 6 S, W1 shares edges with 6 W. Through its 6 Se, W2 shares edges with 6 W. Through its 6 S, Mo shares edges with 6 Mo.", "The strongest bonds, judged by their lengths, form layers, and the shortest contact between those is Se–S at 3.67 Å.", "Another structure of this formula, one from the Materials Project in space group P3m1, lies 15 meV per atom below the crystal. That structure has a formation energy of −0.787 eV per atom and 19.3 Å³ per atom, and is listed with 12 atoms in its primitive cell. On its own mesh of k-points, that structure's gap is 0.9 eV in r²SCAN+rVV10 (a full calculation, which looks between those k-points, may find it up to 1 eV narrower, or closed).", "No moments survive from a start with parallel spins.", "The band gap is indirect, from Γ to K. The least direct gap lies at K.", "At its size, the gap in r²SCAN+rVV10 is typically 20 to 40% too narrow, by our tests, and can be under half the real one."]}, "run_times": {"relaxation_and_ground_state": ["The learned potential PET-MAD, first guess at the structure, which DFT may not use (12 atoms): 11 s on 4 vCPUs (AMD EPYC).", "Our DFT code, r²SCAN+rVV10 single point, 3 runs (12 atoms): from 14 s (64 k-points) to 37 s (288 k-points) on 4 vCPUs (Intel Xeon), summing to 74 s.", "Our DFT code, r²SCAN+rVV10 relaxation (12 atoms, 49 k-points, 7 steps): 32 s on 4 vCPUs (Intel Xeon).", "Our DFT code, r²SCAN+rVV10 relaxation, 2 runs (12 atoms): 6 s (144 k-points, 4 steps) and 10 s (288 k-points, 2 steps) on 16 vCPUs.", "Our DFT code, r²SCAN+rVV10 single point with band energies (12 atoms, 200 k-points, bands at 91 k-points): 26 s on 16 vCPUs (Intel Xeon).", "Our DFT code, r²SCAN+rVV10 single point with band energies, 2 runs (12 atoms, 200 k-points): 36 s (bands at 24 k-points) and 36 s (bands at 21 k-points) on 4 vCPUs (Intel Xeon).", "Our DFT code, r²SCAN+rVV10+SOC single point with band energies, 2 runs (12 atoms, 64 k-points): 7 s (bands at 9 k-points) and 12 s (with a search for the band edges over many further k-points) on 16 vCPUs.", "Together these used 29 vCPU-minutes."]}}